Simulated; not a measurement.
{"formula": "Sc3FeRu2", "space_group": "P4/mmm", "property": "Bader charges", "method": {"name": "r²SCAN, with Bader's analysis of the density", "program": "our DFT code", "known_error": "In our tests on over 100 crystals, our DFT code's and VASP's mean charges of an element differed by 0.01 e in the median, and by about 0.3 e at most, in perchlorates, where our DFT code's match a calculation with all the electrons."}, "notes": ["Sites are numbered by element in the order of the structure's list, and are given only where an element's atoms differ by 0.05 e or more.", "A Bader charge is not an oxidation state: in a salt it's usually smaller, and in an alloy it also counts how the atoms share the space.", "Our own script averages the atoms' charges, and gives any maximum of the density on a bond between two like atoms of a non-metal or metalloid to those atoms.", "Electrons between the atoms, as in an electride, count as an atom's unless the density has a maximum there.", "The remaining notes are on the crystal's structure and ground state.", "r²SCAN puts the magnetic metals Cr, Fe and Co too low in energy beside many of their compounds, so one that has been made can seem unstable, most of all where that element is among its competing phases.", "r²SCAN can give a metal moments that are too large, or that the real one lacks, and can choose the wrong order."], "structure": {"cell": {"a": 3.276, "c": 9.3}, "sites": [["Sc", "1a", 0, 0, 0], ["Sc", "2g", 0, 0, 0.33], ["Fe", "1d", 0.5, 0.5, 0.5], ["Ru", "2h", 0.5, 0.5, 0.1768]], "relaxed_in": "r²SCAN", "starting_structure": "a calculated one from the Alexandria database"}, "values": {"mean_charges_e": {"Sc": 1.46, "Fe": -1.03, "Ru": -1.67}, "charges_of_unlike_sites_e": {"Sc1": 1.52, "Sc2": 1.43}, "mean_basin_volumes_Å3": {"Sc": 10.5, "Fe": 20.5, "Ru": 23.9}}, "ground_state": {"method": "r²SCAN", "program": "our DFT code", "energy_above_hull_meV_per_atom": 90, "magnetic_order": "antiferromagnetic"}, "run_times": {"this_property": ["Our DFT code, r²SCAN single point with Bader charges (12 atoms, 484 k-points, spin-polarised): 38 s on 16 vCPUs (Intel Xeon)."]}}